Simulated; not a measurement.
{"formula": "BaRh12P6", "space_group": "R-3m", "property": "optical response and colour of a metal", "method": {"name": "r²SCAN", "program": "dft", "known_error": "In our tests on 21 metals, its reflectance near 633 nm missed the measured one by 4 percentage points in the median, but by 19 to 28 in copper, TiN and AuAl₂, and in an earlier test by 38 in VN."}, "notes": ["The spectrum is that of independent particles, without local fields or spin–orbit coupling. The free electrons' damping isn't calculated, but taken as 0.1 eV. The transitions between bands are smeared by 0.1 eV, and their lifetimes, which would smooth peaks and dips, are left out.", "A reflectance is a flat surface's at normal incidence, and the colour is that of its mirror reflection in daylight. They and ε are means over polarisations. The film is free-standing and has that mean ε, and the sunlight is AM1.5G. The sphere is far smaller than the wavelength, and a value for a range is a mean over photon energy.", "The lowest plasmon is taken as the first energy at which ε₁ rises through zero with an ε₂ under 2, or under 5 if that zero is sharp. The strongest peak of energy loss can lie far higher. Over 8 eV ε₁ often grazes zero, so the plasmon can be many eV wide, and another zero could have counted. Its energy hasn't been tested against measurement."], "values": {"unscreened_plasma_energy_of_free_electrons_eV": 2.46, "polarisation_of_plasmon_and_onset": "none, as they are those of the mean ε", "lowest_plasmon_eV": 22.51, "interband_onset_eV": null, "reflectance_percent": {"450 nm": 47, "550 nm": 48, "633 nm": 49, "650 nm": 49}, "permittivity_at_633_nm": {"ε1": 4.3, "ε2": 18}, "interband_ε2": {"0.5 eV": 55, "0.75 eV": 46, "1 eV": 25, "1.25 eV": 21, "1.5 eV": 17, "2 eV": 17, "3 eV": 13, "5 eV": 8.3}, "colour_CIELAB": {"L*": 75, "a*": 0, "b*": 1, "C*": 1}, "sunlight_absorbed_by_an_opaque_piece_percent": 49, "daylight_through_a_10_nm_film_percent": 26, "width_of_hyperbolic_range_eV": 0.0, "absorption_of_a_small_sphere_in_water_um2_per_um3": {"400 to 700 nm": 14, "700 to 1350 nm": 6.2}, "mean_interband_ε2_from_800_to_2500_nm": 31}, "structure": {"cell": {"a": 11.066, "c": 8.3}, "sites": [["Ba", "3a", 0, 0, 0], ["Rh", "18g", 0.368, 0, 0.5], ["Rh", "18h", 0.0943, 0.9057, 0.3712], ["P", "18h", 0.1372, 0.8628, 0.6291]], "relaxed_in": "r²SCAN", "starting_structure": "a calculated one from the Alexandria database"}, "ground_state": {"method": "r²SCAN", "program": "dft", "energy_above_hull_meV_per_atom": 77, "magnetic_order": "none"}, "notes_on_the_results": {"notes": ["The free electrons' plasma energy is 2.46 eV (2.4 across c and 2.5 along c). The mean ε₁ first rises through zero at 0.60 eV, but with an ε₂ of 54 that is too damped to count as a plasmon. The lowest zero that is sharp, or has little loss, is the plasmon at 22.51 eV.", "The mean ε₂ of the transitions between bands is already over 1 at 0.3 eV, the lowest energy that is looked at, so no onset is given. A clear window, in which it stays under 1 just above the plasmon, is looked for only where the plasmon lies under 5 eV.", "The absorption of a small sphere of it in water has no strong, clear peak between 0.5 and 5 eV, but rises to 52 μm² per μm³ by 5 eV. The sphere's plasmon needs ε₁ near −3.5 and a small ε₂.", "From 5.21 eV to 6.14 eV, ε₁ is negative for one polarisation and positive for another, and that is the widest of several such stretches. But to count as hyperbolic it has to be larger in size than ε₂ in both, and no such range is 0.05 eV wide. Within that stretch it comes nearest at 5.64 eV, where ε is 1.6 + 6.5i across c and −1.0 + 8.3i along c."]}, "run_times": {"this_property": ["r²SCAN single point with independent-particle optics (19 atoms, 208 k-points, 279 bands, k·p interpolation between the k-points): 2.9 min on 4 vCPUs (Intel Xeon)."]}}